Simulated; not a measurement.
{"formula": "Ag2AsS2", "space_group": "Pc", "property": "orbital make-up of the electronic states", "method": {"name": "r²SCAN, with Löwdin's projections of the states", "program": "our DFT code", "known_error": "In our tests on 61 crystals, our DFT code and VASP agreed within 0.05 eV on a centre and 1 point on a share nine times in ten, but another choice of orbitals often changes a share by 10 to 60% of itself, and typically moves a centre by 0.1 eV, or by 0.3 for an early metal's d and 0.7 for a metal's p."}, "notes": ["Our DFT code projects the states on free atoms' orbitals, made orthogonal by Löwdin's method, and our own script averages over energy, so counts and shares are approximate.", "A shell's centre is the mean energy of the middle 80% of its filled states, over all its element's atoms, and its marks are the means around their 10% and 90% points. Its count includes its share of the bonds, so a formally empty shell has one too.", "Energies are from the valence-band top, and states are counted down to −12 eV, or −17 for As 4s, As 4p and S 3p. A shell may have gaps between its marks, so its centre is a mean and needn't be a level. Weight in a distant band can pull a mark far out, and the centre too.", "The shares of the highest filled and the lowest empty state are means over any states that are degenerate with them. Those within 0.3 eV can differ, since a flatter band nearby can outweigh that state.", "The remaining notes are on the crystal's structure and ground state.", "r²SCAN puts Cu's and Ag's filled d levels too high, so such a compound's gap is typically 0.6 to 1.1 eV too narrow, and can close."], "caution": "Some of these results are doubtful; see the notes after them.", "structure": {"cell": {"a": 9.696, "b": 13.013, "c": 6.9, "beta": 99.29}, "sites": [["Ag", "2a", 0, 0.0013, 0], ["Ag", "2a", 0.1115, 0.1751, 0.7538], ["Ag", "2a", 0.1196, 0.2949, 0.1501], ["Ag", "2a", 0.1992, 0.4038, 0.5623], ["Ag", "2a", 0.3992, 0.0985, 0.2596], ["Ag", "2a", 0.5134, 0.3932, 0.4696], ["Ag", "2a", 0.7296, 0.1047, 0.7399], ["Ag", "2a", 0.8515, 0.4074, 0.97], ["As", "2a", 0.4643, 0.333, 0.0205], ["As", "2a", 0.4721, 0.1879, 0.7784], ["As", "2a", 0.7769, 0.1836, 0.1931], ["As", "2a", 0.7869, 0.3247, 0.4446], ["S", "2a", 0.0055, 0.1317, 0.2518], ["S", "2a", 0.248, 0.4005, 0.941], ["S", "2a", 0.3199, 0.0794, 0.8894], ["S", "2a", 0.3509, 0.2451, 0.4926], ["S", "2a", 0.5867, 0.4355, 0.8529], ["S", "2a", 0.6731, 0.0683, 0.3592], ["S", "2a", 0.8875, 0.2568, 0.7314], ["S", "2a", 0.9542, 0.4202, 0.3392]], "relaxed_in": "r²SCAN", "starting_structure": "a measured one from the Crystallography Open Database"}, "values": {"filled_shells": {"Ag 4d": {"electrons_per_atom": 9.8, "centre_eV": -4.01, "lower_mark_eV": -5.3, "upper_mark_eV": -2.4}, "As 4s": {"electrons_per_atom": 1.7, "centre_eV": -11.21, "lower_mark_eV": -15.5, "upper_mark_eV": -3.7}, "As 4p": {"electrons_per_atom": 3.0, "centre_eV": null, "lower_mark_eV": null, "upper_mark_eV": -1.4}, "S 3p": {"electrons_per_atom": 4.7, "centre_eV": -3.83, "lower_mark_eV": -6.6, "upper_mark_eV": -1.2}}, "shares_within_0.3_eV_of_the_valence_band_top_percent": {"S 3p": 52, "Ag 4d": 20, "As 4p": 20, "As 4s": 2, "the rest": 5}, "shares_within_0.3_eV_of_the_conduction_band_bottom_percent": {"As 4p": 28, "S 3p": 18, "Ag 4d": 5, "As 4s": 2, "the rest": 46}, "shares_of_the_highest_filled_state_percent": {"S 3p": 56, "Ag 4d": 20, "As 4p": 18, "As 4s": 1, "the rest": 4}, "shares_of_the_lowest_empty_state_percent": {"As 4p": 23, "S 3p": 13, "Ag 4d": 5, "As 4s": 1, "the rest": 57}}, "ground_state": {"method": "r²SCAN", "program": "our DFT code", "energy_above_hull_meV_per_atom": 0, "magnetic_order": "none"}, "notes_on_the_results": {"notes": ["Part of As 4p lies far down, among the s bands, which pull its lower mark down to −11.5 eV, and can pull its centre too, which comes out at −4.74 eV, so neither is given as a value.", "The rest of the states lies in shells that aren't named, such as most elements' outer s, or in no orbital, as between the atoms. At the conduction-band bottom it is so large that the named shells are a poor description. Most metals' empty p shells aren't projected on, so their neighbours' counts and shares take in part of that weight.", "The remaining notes are on the crystal's structure and ground state.", "The crystal's relaxation moved far from the starting structure."]}, "run_times": {"this_property": ["Our DFT code, r²SCAN single point with density of states (40 atoms, 45 k-points, 240-point k-mesh for the density of states): 8.5 min on 16 vCPUs (AMD EPYC)."]}}